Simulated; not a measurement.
{"formula": "Sr2Ru3O10", "space_group": "P-1", "property": "effective masses", "method": {"name": "r²SCAN without spin–orbit coupling or phonons, as the bare bands' conductivity masses, averaged over each edge's carriers at 300 K", "program": "The DFT code and BoltzTraP2 26.3.1", "known_error": "Our tests don't cover masses that fail their checks, or that are from a gap under 0.1 eV."}, "notes": ["Carrier masses, by BoltzTraP2 on the DFT code's bands in r²SCAN without spin–orbit coupling, whose gap is 0.09 eV. They are averaged over the carriers in all of a band edge's valleys at 300 K, with one relaxation time. Below, k is in the reciprocal axes of the conventional cell. The figures in these notes are only a guide, and aren't given as values.", "The remaining notes are on the crystal's structure and ground state.", "r²SCAN can choose the wrong magnetic order, or give one to a crystal that really has none."], "caution": "Some of these results are doubtful; see the notes after them.", "structure": {"cell": {"a": 5.69, "b": 7.698, "c": 9.467, "alpha": 69.17, "beta": 73.08, "gamma": 89.65}, "sites": [["Sr", "2i", 0.1117, 0.7286, 0.2799], ["Sr", "2i", 0.2124, 0.3031, 0.0789], ["Ru", "2i", 0.2641, 0.0022, 0.4993], ["Ru", "2i", 0.3165, 0.9743, 0.8676], ["Ru", "2i", 0.4098, 0.5181, 0.6687], ["O", "1a", 0, 0, 0], ["O", "1d", 0.5, 0, 0], ["O", "2i", 0.0139, 0.1659, 0.4668], ["O", "2i", 0.1217, 0.5369, 0.7961], ["O", "2i", 0.1485, 0.9702, 0.721], ["O", "2i", 0.2798, 0.721, 0.9685], ["O", "2i", 0.2841, 0.5067, 0.5036], ["O", "2i", 0.36, 0.0271, 0.2772], ["O", "2i", 0.3601, 0.2571, 0.7726], ["O", "2i", 0.3705, 0.4599, 0.2363], ["O", "2i", 0.4774, 0.8, 0.5481]], "relaxed_in": "r²SCAN", "starting_structure": "a calculated one from the Alexandria database"}, "values": {"electron_mass_mₑ": null, "hole_mass_mₑ": null}, "ground_state": {"method": "r²SCAN", "program": "dft", "energy_above_hull_meV_per_atom": 47, "magnetic_order": "antiferromagnetic"}, "notes_on_the_results": {"notes": ["Electrons, whose edge lies at the zone-boundary point k = (0, 0.5, 0.5): 0.42 mₑ along a, 9.38 at 16° from the normal to the ac plane and 21.1 at 18° from [011], with a harmonic mean of 1.17. Their density-of-states mass, with all bands and valleys, is 2.65 mₑ. At the edge's own wavevector, the next band of its spin lies 0.36 eV higher. Among the states within 0.1 eV of the edge, that vertical distance falls to about 0.19 eV.", "Holes, whose edge lies at a point near k = (0.18, 0.01, −0.18): 3.28 mₑ at 12° from the normal to the ab plane, 4.16 at 15° from b and 8.85 at 12° from a, with a harmonic mean of 4.56. Their density-of-states mass, with all bands and valleys, is 6.11 mₑ. At the edge's own wavevector, the next band of its spin lies 0.22 eV lower. Among the states within 0.1 eV of the edge, that vertical distance falls to about 0.04 eV.", "With a gap under 0.1 eV the masses are unsure, since a slight error in the levels could close it, or change a light mass greatly.", "The remaining notes are on the crystal's structure and ground state.", "The crystal's relaxation began in space group C2/m with 30 atoms in the primitive cell, and didn't keep that symmetry.", "Without a U, the gap in r²SCAN of a compound with moments on an open d shell can be several times too narrow.", "The ground state leaves out spin–orbit coupling, which is strong on Ru, and can change or remove the moments, and with them the order and any gap."]}, "run_times": {"this_property": ["r²SCAN single point with band energies, 6 runs (30 atoms, 324 k-points, spin-polarised): from 4.0 min (bands at 1 k-point) to 6.7 min (bands at 320 k-points) on 16 vCPUs (AMD EPYC), summing to 33 min.", "BoltzTraP2, band interpolation and Boltzmann transport (30 atoms, 12 bands, 616 irreducible k-points): 12 s on 4 vCPUs (AMD EPYC).", "Together these used 8.8 vCPU-hours."]}}